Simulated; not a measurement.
{"formula": "Y2Ti2Ge2C", "space_group": "I4/mmm", "property": "relaxed structure and formation energy", "method": {"name": "r²SCAN", "program": "dft", "known_error": "On alloys and other crystals with few anions or none in our tests, it missed measured formation enthalpies by 0.05 eV per atom and volumes by 1.5% on average. Its competing phases and elements may have used one too. Put on one zero, their energies agreed within 0.13 meV per atom in nine of ten, but about one magnetic run in fifty ended in another state."}, "notes": ["A learned potential took the relaxation's first steps, and DFT finished it. No distortion of lower symmetry was looked for, except any that an order of spins or orbitals brings, so the crystal may be unstable against one.", "The hull is built from a list of measured and predicted phases of these elements, in the same method. Most of those were relaxed by a learned potential and then loosely by DFT, which in a few left the potential's cell as it was.", "In our tests the cohesive energies of 22 transition metals missed by 0.4 eV per atom on average, and a compound carries its elements' errors in proportion.", "The states at the Fermi level are averaged over about 0.1 eV.", "Our list of phases has no other structure of this formula, so none was compared.", "r²SCAN can give a metal moments that are too large, or that the real one lacks, and can choose the wrong order."], "structure": {"cell": {"a": 4.172, "c": 15.027}, "sites": [["Y", "4e", 0, 0, 0.1667], ["Ti", "4c", 0, 0.5, 0], ["Ge", "4e", 0, 0, 0.3737], ["C", "2a", 0, 0, 0]], "relaxed_in": "r²SCAN", "before_relaxation": {"source": "a calculated one from the Alexandria database", "space_group": "I4/mmm", "cell": {"a": 4.173, "c": 15.137}, "sites": [["Y", "4e", 0, 0, 0.1663], ["Ti", "4c", 0, 0.5, 0], ["Ge", "4e", 0, 0, 0.3735], ["C", "2a", 0, 0, 0]]}}, "values": {"formation_energy_eV_per_atom": -0.957, "energy_above_hull_meV_per_atom": 5, "cohesive_energy_eV_per_atom": 5.67, "band_gap_eV": 0.0, "states_at_fermi_level_per_eV_per_atom": 0.36, "unenhanced_sommerfeld_coefficient_mJ_per_K2_per_mol_of_atoms": 0.86, "density_g_per_cm3": 5.47, "volume_Å3_per_atom": 18.68, "magnetic_order": "ferromagnetic", "kind_of_order_is_decided_in_this_method": true, "net_moment_μB_per_formula_unit": 1.94, "dimensions_of_bonding": 3, "is_polar": false, "nearest_neighbours_Å": {"Ti–C": 2.09, "Y–C": 2.5, "Ti–Ge": 2.82}, "neighbours": {"Y": "1 C at 2.50 Å, 5 Ge (4 at 3.01 and 1 at 3.11 Å) and 4 Ti at 3.26 Å", "Ti": "2 C at 2.09 Å (180° apart), 4 Ge at 2.82 Å, 4 Ti at 2.95 Å and 4 Y at 3.26 Å", "Ge": "4 Ti at 2.82 Å and 5 Y (4 at 3.01 and 1 at 3.11 Å)", "C": "4 Ti at 2.09 Å and 2 Y at 2.50 Å [CTi₄Y₂ octahedron]"}, "shortest_distances_of_other_pairs_Å": {"Ge–Ge": 3.8, "Y–Y": 3.87}, "lowest_mixture_of_other_formulas": [{"formula": "Y4Ge3", "space_group": "I-43d", "share_of_atoms": 0.5, "formation_energy_eV_per_atom": -1.013, "structure_is_by_analogy": true}, {"formula": "Ti6C5", "space_group": "C2/m", "share_of_atoms": 0.236, "formation_energy_eV_per_atom": -0.984, "structure_is_from": "Alexandria"}, {"formula": "Ti3GeC", "space_group": "Pnma", "share_of_atoms": 0.143, "formation_energy_eV_per_atom": -0.862, "structure_is_by_analogy": true}, {"formula": "Ti10Ge6C", "space_group": "P-31m", "share_of_atoms": 0.121, "formation_energy_eV_per_atom": -0.83, "structure_is_by_analogy": true}], "energy_above_that_mixture_meV_per_atom": 5}, "notes_on_the_results": {"notes": ["The formation energy is relative to hcp Y (ferromagnetic in r²SCAN, unlike the real metal; the moments lower that metal by about 40 meV per Y atom), ω-Ti (lower in r²SCAN than its usual form), diamond Ge and graphite."]}, "run_times": {"relaxation_and_ground_state": ["The learned potential PET-MAD, first guess at the structure, which DFT may not use (7 atoms): 24 s on 4 vCPUs (Intel Xeon).", "r²SCAN single point, 9 runs: from 7 s (7 atoms, 400 k-points, light settings) to 27 s (14 atoms, 196 k-points, spin-polarised, light settings) on 4 vCPUs (AMD EPYC), summing to 2.3 min.", "r²SCAN single point, 2 runs (28 atoms, spin-polarised): 20 s (98 k-points, light settings) and 29 s (196 k-points) on 16 vCPUs (AMD EPYC).", "r²SCAN relaxation (7 atoms, 400 k-points, spin-polarised, 5 steps): 11 s on 16 vCPUs (AMD EPYC).", "r²SCAN single point (7 atoms, 400 k-points, spin-polarised, light settings): 2.0 min on 4 vCPUs (AMD EPYC).", "r²SCAN single point, 5 runs (spin-polarised): from 14 s (14 atoms, 200 k-points, light settings) to 1.8 min (28 atoms, 128 k-points, light settings) on 16 vCPUs (AMD EPYC), summing to 3.5 min.", "r²SCAN relaxation, 2 runs (spin-polarised): 63 s (14 atoms, 243 k-points, 6 steps) and 5.8 min (28 atoms, 98 k-points, 7 steps) on 16 vCPUs (AMD EPYC).", "r²SCAN single point with band energies (7 atoms, 784 k-points, bands at 172 k-points, spin-polarised): 23 s on 16 vCPUs (AMD EPYC).", "Together these used 3.5 vCPU-hours."]}}